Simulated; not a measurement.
{"material": "amorphous SiO₂/largely crystalline HfO₂ with an oxide layer of 50% Mg and 50% Sm", "family": "dipole layers between amorphous silica and largely crystalline hafnia", "design": {"dopant": "Mg", "codopant": "Sm", "share": 50}, "added_cations_1e14_per_cm2": {"Mg": 3.63, "Sm": 3.63}, "method": "Learned potentials made this structure. NEP89 quenched the two films, and PET-MAD relaxed them, and then, with every mass set to 25 u, melted the middle of the stack at 5000 K, held it at 3200 K for 4.5 ps, cooled it to 1400 K in 9 ps and then to 100 K, and relaxed it. r²SCAN in our DFT code at 500 eV (PAW, Γ point, dipole correction) then relaxed it for up to 12 steps, towards 0.12 eV/Å. Atoms tagged 0 stayed where the potentials put them, and those tagged 2 moved as one body. The undoped stacks' and crystalline oxides' values were calculated beforehand in our DFT code, with the same PAW files. A threshold shift is the vacuum step of a blank, which is the same stack with a layer of HfO₂, less this stack's. The learned potential is poor for open 4f shells, so it melted Y in place of Sm, and only the DFT relaxation tells the two apart. There Sm is trivalent, with its 4f electrons held in the core, so their levels are left out of the gap.", "check_against_measurements": "This method missed its check: for six elements, differences between mean shifts were 0.32 V off, where 0.25 was allowed and predicting no change gives 0.44. That supports a large change's direction, and not its size. The other quantities are unchecked. No measured shift was compared for Sm.", "limits": "There is no silicon channel, gate metal or fixed charge, and the layer was put at the interface by hand. The potentials have no explicit long-range electrostatics. PET-MAD's energies favour large dipoles more than r²SCAN's do, so it probably exaggerates differences between layers. The slab's free faces can set its gap. The melt's height is fixed by an assumed volume for each oxide, which the added thickness mostly repeats.", "note": "This is one small glass. Its step scatters from glass to glass by 0.6 to 1.2 V, depending on the layer, so only the mean of many is a prediction. A state's shares are as our DFT code divides it among the atoms, and another division would give other shares.", "caution": "Some of these results are doubtful; see the notes after them.", "zero_of_the_shifts": "The blank only adds HfO₂ to HfO₂, which should shift nothing, yet its vacuum step lies 0.26 ± 0.05 V from that of the stack with no layer, for an unknown cause. So the zero of these shifts is unsure by about that much, and those from the blank were mostly more negative than the measured ones.", "threshold_shift_of_all_cells_V": {"mean": -0.436, "standard_error": 0.072, "cells": 128, "mean_from_the_stack_with_no_layer": -0.172}, "r2SCAN": {"vacuum_step_hafnia_less_silica_eV": 1.228, "slab_gap_eV": 2.837, "highest_filled_state_shares": {"O": 0.96, "Si": 0.0, "Hf": 0.04, "Mg": 0.0, "Sm": 0.0}, "lowest_empty_state_shares": {"O": 0.65, "Si": 0.34, "Hf": 0.0, "Mg": 0.01, "Sm": 0.0}, "threshold_shift_V": -2.112, "largest_force_left_eV_per_angstrom": 0.098, "dopants": {"Mg": {"effective_coordination_number": 4.56, "oxygen_bond_angstrom": 2.018, "share_of_its_oxygens_on_Si": 0.33, "share_of_its_oxygens_on_Hf": 0.72}, "Sm": {"effective_coordination_number": 6.12, "oxygen_bond_angstrom": 2.378, "share_of_its_oxygens_on_Si": 0.29, "share_of_its_oxygens_on_Hf": 0.71}}, "Si_O_Si_bridges": 41, "oxygens_on_one_Si": 12, "O_O_bonds": 0}, "structure_from_the_learned_potentials": {"cell_angstrom": [10.5, 10.5, 28.0], "elements": "O Si O O O O Si O O O Si O O Si O O Si Si Si O O Si O O O Si Si O Si O O O Si O O Si Si O O Si O Si O Si O O O O Si Si O O Si O O Si O O Si O O O O O O O Si O O O Si O O O Hf O O O O O Hf O O Hf O O Hf O O O Hf O O O Hf O O O Hf O Hf O O O O O O O O O O O Hf O O Hf Hf Hf O O Hf O O Hf Hf Hf Hf Hf Hf Hf O O O Hf Hf Hf O O O O O O Hf O Mg Sm O O Sm O O Mg O O O Sm O Mg Mg O Sm O", "tags": "010010001011001101110100101100110100100110001000000100100001011101101111112212221112112212212112212111222112122222112122222121222111111121111212111111111111111111", "positions_angstrom": [[7.891, 5.193, 6.16], [9.286, 2.011, 10.512], [6.822, 0.282, 7.89], [1.609, 0.13, 7.84], [2.451, 1.381, 9.704], [0.536, 1.276, 5.719], [8.693, 3.921, 6.824], [8.406, 7.182, 7.861], [4.756, 10.31, 9.579], [0.491, 7.145, 7.754], [8.484, 4.737, 9.867], [7.896, 1.738, 9.677], [2.058, 3.404, 5.21], [9.74, 7.282, 8.8], [9.598, 5.989, 9.906], [6.894, 8.752, 9.8], [4.563, 2.6, 8.099], [3.45, 0.311, 10.415], [1.669, 8.722, 11.928], [6.879, 4.778, 10.102], [5.439, 8.671, 7.593], [8.386, 6.847, 13.554], [3.94, 5.146, 5.072], [1.858, 6.798, 5.481], [2.527, 1.682, 13.95], [4.308, 0.776, 5.77], [5.301, 4.396, 10.376], [1.101, 9.468, 13.182], [6.03, 9.64, 8.744], [7.02, 7.79, 5.687], [8.187, 9.8, 11.829], [4.237, 10.036, 13.69], [7.302, 1.797, 8.156], [9.497, 8.473, 9.872], [4.41, 7.724, 5.326], [0.564, 7.515, 6.157], [8.118, 8.539, 10.906], [9.622, 7.086, 5.53], [4.414, 2.258, 5.021], [5.036, 3.746, 13.53], [9.852, 1.473, 11.875], [1.221, 1.483, 8.643], [6.127, 2.892, 8.196], [3.434, 6.524, 5.807], [5.104, 4.188, 11.962], [3.928, 3.719, 7.144], [5.436, 10.142, 5.413], [4.317, 1.161, 7.362], [8.194, 6.815, 6.281], [3.628, 3.622, 5.555], [8.135, 2.38, 6.872], [1.931, 5.298, 9.345], [0.884, 2.815, 6.139], [3.536, 6.479, 7.417], [10.304, 1.678, 9.289], [1.424, 10.497, 6.219], [8.848, 4.271, 8.385], [2.868, 0.084, 5.482], [5.616, 8.594, 5.976], [9.068, 3.638, 10.909], [0.703, 9.109, 5.9], [8.062, 7.2, 11.9], [1.446, 7.224, 11.639], [3.683, 4.313, 14.219], [10.112, 3.799, 6.051], [4.36, 3.218, 9.644], [3.293, 5.712, 8.79], [1.507, 2.741, 7.656], [4.576, 5.739, 9.735], [8.849, 5.281, 13.832], [3.878, 1.033, 13.309], [2.565, 9.497, 10.855], [8.005, 3.692, 16.405], [6.491, 3.551, 18.837], [10.173, 0.831, 21.449], [8.426, 10.215, 21.162], [9.88, 0.86, 19.279], [6.674, 9.893, 22.974], [8.424, 7.492, 20.97], [8.421, 2.242, 20.963], [8.248, 2.462, 18.795], [2.677, 9.728, 15.864], [1.881, 6.86, 16.896], [4.922, 8.746, 22.551], [8.122, 1.092, 17.192], [10.12, 3.327, 18.399], [1.422, 8.747, 22.555], [1.422, 4.969, 21.165], [8.572, 6.204, 16.94], [4.922, 10.216, 21.16], [8.422, 3.493, 22.549], [6.713, 0.924, 19.326], [8.423, 4.967, 21.163], [3.84, 7.176, 15.008], [8.484, 7.15, 18.71], [3.174, 2.2, 22.918], [3.177, 7.452, 22.927], [1.475, 1.15, 17.377], [6.673, 6.08, 21.454], [3.111, 1.186, 19.352], [4.554, 8.965, 15.341], [3.238, 6.173, 19.284], [4.92, 4.968, 21.163], [6.669, 7.452, 22.922], [6.672, 2.201, 22.916], [5.146, 5.388, 16.814], [0.052, 8.459, 17.673], [4.919, 7.493, 20.967], [0.225, 2.842, 14.838], [4.92, 2.242, 20.963], [10.169, 2.199, 22.922], [1.422, 10.217, 21.162], [3.172, 0.831, 21.448], [1.419, 7.495, 20.972], [0.816, 4.089, 12.221], [6.417, 10.2, 17.624], [8.424, 8.745, 22.553], [1.754, 2.746, 18.652], [3.171, 9.893, 22.975], [1.419, 2.244, 20.965], [4.921, 3.493, 22.548], [10.174, 9.892, 22.978], [10.17, 7.45, 22.931], [9.767, 10.295, 17.631], [10.172, 6.083, 21.456], [3.18, 10.396, 17.792], [1.421, 3.495, 22.551], [6.674, 0.83, 21.447], [3.171, 6.083, 21.455], [7.019, 5.41, 15.828], [10.235, 6.352, 19.32], [1.36, 5.412, 14.836], [4.803, 8.982, 17.408], [1.568, 7.349, 18.835], [5.009, 5.063, 18.838], [3.067, 5.581, 15.974], [6.672, 4.641, 22.976], [4.897, 1.1, 17.326], [6.74, 6.263, 19.265], [1.896, 4.003, 17.02], [3.671, 3.597, 18.825], [10.172, 4.64, 22.979], [1.698, 3.691, 13.834], [3.17, 4.641, 22.978], [5.0, 2.123, 19.019], [9.319, 10.46, 13.46], [10.312, 10.282, 15.606], [6.385, 10.107, 15.604], [6.894, 1.971, 15.39], [8.066, 9.048, 18.13], [2.45, 9.045, 18.937], [0.876, 5.523, 10.975], [9.467, 7.953, 14.094], [6.297, 4.093, 14.429], [7.02, 6.927, 14.489], [0.791, 8.234, 15.405], [8.258, 1.798, 13.916], [1.339, 1.025, 15.41], [9.325, 3.341, 13.161], [3.907, 1.134, 11.702], [10.191, 4.411, 16.44], [5.066, 2.104, 13.731]]}, "structure_after_r2SCAN": {"cell_angstrom": [10.5, 10.5, 28.0], "elements": "O Si O O O O Si O O O Si O O Si O O Si Si Si O O Si O O O Si Si O Si O O O Si O O Si Si O O Si O Si O Si O O O O Si Si O O Si O O Si O O Si O O O O O O O Si O O O Si O O O Hf O O O O O Hf O O Hf O O Hf O O O Hf O O O Hf O O O Hf O Hf O O O O O O O O O O O Hf O O Hf Hf Hf O O Hf O O Hf Hf Hf Hf Hf Hf Hf O O O Hf Hf Hf O O O O O O Hf O Mg Sm O O Sm O O Mg O O O Sm O Mg Mg O Sm O", "tags": "010010001011001101110100101100110100100110001000000100100001011101101111112212221112112212212112212111222112122222112122222121222111111121111212111111111111111111", "positions_angstrom": [[7.891, 5.193, 6.16], [9.314, 1.998, 10.508], [6.822, 0.282, 7.89], [1.609, 0.13, 7.84], [2.509, 1.466, 9.639], [0.536, 1.276, 5.719], [8.693, 3.921, 6.824], [8.406, 7.182, 7.861], [4.834, 10.416, 9.56], [0.491, 7.145, 7.754], [8.52, 4.735, 9.867], [7.91, 1.768, 9.666], [2.058, 3.404, 5.21], [9.74, 7.282, 8.8], [9.61, 6.006, 9.896], [6.895, 8.736, 9.759], [4.563, 2.6, 8.099], [3.547, 0.457, 10.393], [1.78, 8.854, 11.813], [6.921, 4.844, 10.053], [5.439, 8.671, 7.593], [8.481, 7.224, 13.518], [3.94, 5.146, 5.072], [1.858, 6.798, 5.481], [2.708, 2.051, 13.781], [4.308, 0.776, 5.77], [5.337, 4.524, 10.316], [1.365, 9.603, 13.103], [6.03, 9.64, 8.744], [7.02, 7.79, 5.687], [8.151, 9.974, 11.697], [4.553, 10.421, 13.572], [7.302, 1.797, 8.156], [9.504, 8.529, 9.797], [4.41, 7.724, 5.326], [0.564, 7.515, 6.157], [8.15, 8.67, 10.845], [9.622, 7.086, 5.53], [4.414, 2.258, 5.021], [5.174, 4.122, 13.475], [10.027, 1.387, 11.756], [1.221, 1.483, 8.643], [6.127, 2.892, 8.196], [3.434, 6.524, 5.807], [5.123, 4.467, 11.893], [3.928, 3.719, 7.144], [5.436, 10.142, 5.413], [4.317, 1.161, 7.362], [8.194, 6.815, 6.281], [3.628, 3.622, 5.555], [8.135, 2.38, 6.872], [1.952, 5.284, 9.336], [0.884, 2.815, 6.139], [3.536, 6.479, 7.417], [10.285, 1.694, 9.22], [1.424, 10.497, 6.219], [8.848, 4.271, 8.385], [2.868, 0.084, 5.482], [5.616, 8.594, 5.976], [9.101, 3.636, 10.9], [0.703, 9.109, 5.9], [8.154, 7.365, 11.862], [1.454, 7.41, 11.387], [3.843, 4.7, 14.165], [10.112, 3.799, 6.051], [4.376, 3.348, 9.605], [3.308, 5.725, 8.792], [1.507, 2.741, 7.656], [4.618, 5.861, 9.676], [8.9, 5.682, 13.944], [4.072, 1.384, 13.195], [2.718, 9.619, 10.782], [8.246, 4.173, 16.374], [6.766, 4.093, 18.65], [10.486, 1.417, 21.233], [8.739, 10.801, 20.946], [10.212, 1.429, 19.086], [6.987, 10.479, 22.758], [8.738, 8.077, 20.754], [8.734, 2.828, 20.746], [8.552, 2.997, 18.576], [3.022, 10.214, 15.686], [1.863, 6.965, 16.828], [5.236, 9.332, 22.335], [8.469, 1.569, 17.008], [10.471, 3.863, 18.263], [1.735, 9.333, 22.338], [1.735, 5.555, 20.948], [8.772, 6.774, 16.763], [5.236, 10.802, 20.943], [8.735, 4.078, 22.332], [7.026, 1.474, 19.098], [8.737, 5.552, 20.946], [3.827, 7.666, 14.974], [8.786, 7.699, 18.551], [3.487, 2.786, 22.702], [3.491, 8.037, 22.711], [1.709, 1.538, 17.213], [6.986, 6.666, 21.237], [3.439, 1.714, 19.107], [4.868, 9.33, 15.197], [3.549, 6.728, 19.059], [5.234, 5.554, 20.947], [6.983, 8.038, 22.706], [6.985, 2.786, 22.7], [5.372, 5.892, 16.64], [0.355, 8.949, 17.56], [5.232, 8.079, 20.751], [0.369, 3.261, 14.771], [5.234, 2.828, 20.746], [10.482, 2.785, 22.705], [1.735, 10.803, 20.946], [3.486, 1.417, 21.231], [1.733, 8.081, 20.756], [0.779, 4.344, 12.235], [6.776, 10.671, 17.458], [8.737, 9.331, 22.337], [2.035, 3.193, 18.445], [3.485, 10.479, 22.758], [1.732, 2.83, 20.748], [5.234, 4.078, 22.332], [10.488, 10.478, 22.762], [10.483, 8.036, 22.714], [10.129, 10.81, 17.471], [10.485, 6.668, 21.24], [3.51, 10.889, 17.574], [1.734, 4.081, 22.334], [6.988, 1.415, 21.23], [3.485, 6.669, 21.239], [7.263, 5.857, 15.733], [10.512, 6.842, 19.121], [1.583, 5.878, 14.608], [5.146, 9.481, 17.223], [1.843, 7.841, 18.673], [5.304, 5.595, 18.693], [3.299, 5.924, 15.898], [6.985, 5.227, 22.76], [5.275, 1.611, 17.073], [7.029, 6.818, 19.05], [2.227, 4.261, 16.658], [3.925, 4.149, 18.581], [10.485, 5.226, 22.762], [1.837, 4.07, 13.791], [3.484, 5.227, 22.762], [5.296, 2.665, 18.791], [9.186, 10.712, 13.513], [10.575, 10.67, 15.438], [6.799, 10.489, 15.415], [7.023, 2.448, 15.341], [8.407, 9.589, 18.006], [2.778, 9.52, 18.657], [0.893, 5.665, 10.917], [9.597, 8.3, 13.97], [6.439, 4.556, 14.318], [7.094, 7.419, 14.401], [1.13, 8.552, 15.242], [8.343, 2.263, 13.703], [1.548, 1.43, 15.254], [9.476, 3.767, 13.215], [4.045, 1.386, 11.581], [10.48, 5.065, 16.354], [5.224, 2.486, 13.617]]}, "notes_on_the_results": {"known_limit": "Where our DFT code holds a lanthanide's 4f shell in the core, it uses pslibrary's PAW files with an added f projector. That projector was set by agreement with VASP, so a repeat in VASP isn't wholly independent. "}, "run_times": ["melt and quench of 2 cells with the learned potential PET-MAD, 64 runs (162 atoms): 2,073 to 5,385 s each on 4 vCPUs (AMD EPYC, Intel Xeon).", "r²SCAN relaxation in our DFT code, 128 runs (162 atoms): 126 to 837 s each on 16 vCPUs (AMD EPYC, Intel Xeon).", "HSE06 single point in our DFT code, 4 runs (162 atoms): 454 to 574 s each on 16 vCPUs (AMD EPYC)."]}